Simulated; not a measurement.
{"formula": "Mo2O4(P2O7)", "space_group": "Pnma", "property": "point defect", "of": {"defect": "W on Mo's site", "site": ["Mo", "4c", -0.0005, 0.25, 0.2231]}, "method": {"name": "HSE06 supercell at one k-point, with the atoms held where r²SCAN left them after a search in PBEsol, and corrected for its size", "program": "VASP 6.6.1, with our DFT code for the band gap and the permittivities, and pydefect 0.10.1 for the correction", "known_error": "This sort of defect wasn't checked systematically, but donors' levels deeper than 0.1 eV were 0.3 eV from measured ones on average, and anion vacancies' 0.5 eV; it binds localised holes less deeply than our study in r²SCAN, by up to 2 eV in the widest gaps."}, "notes": ["Where W has a partly filled d or f shell, its levels are less sure, since its structures and spins come from semilocal functionals, and a hybrid too can misplace such a shell.", "An electron that might trap itself beside it wasn't sought. This W has no valence electron left to give once the defect's charge is 0, so at +2 the further holes are on the host's atoms. Only the nearest neighbours are listed, so longer bonds may be left out.", "The remaining notes are on the crystal's structure and ground state.", "A real form can lie above another if it is made at high pressure or temperature. DFT can also misrank two forms, as r²SCAN puts rutile above anatase, and hcp Co above bcc.", "In a wide-gap oxide of Ti, V, Nb, Ta, Mo or W, the gap in r²SCAN is typically 0 to 15% below the measured edge of absorption, by our tests."], "caution": "Some of these results are doubtful; see the notes after them.", "structure": {"cell": {"a": 12.681, "b": 6.315, "c": 10.621}, "sites": [["Mo", "4c", -0.0005, 0.25, 0.2231], ["Mo", "4c", 0.2498, 0.25, 0.4778], ["P", "4c", 0.0306, 0.25, 0.6883], ["P", "4c", 0.3436, 0.25, 0.9861], ["O", "4c", 0.046, 0.25, 0.0758], ["O", "4c", 0.107, 0.25, 0.5806], ["O", "4c", 0.112, 0.25, 0.3145], ["O", "4c", 0.3299, 0.25, 0.6019], ["O", "4c", 0.3363, 0.25, 0.3516], ["O", "4c", 0.4101, 0.25, 0.1006], ["O", "4c", 0.414, 0.25, 0.8633], ["O", "8d", 0.037, 0.0547, 0.7719], ["O", "8d", 0.2265, 0.5558, 0.4703]], "relaxed_in": "r²SCAN", "starting_structure": "a measured one from the Crystallography Open Database"}, "values": {"host_band_gap_eV": 4.22, "stable_charges": [2, 0], "transition_levels": [{"charges": "+2/0", "above_valence_band_eV": 0.75, "below_conduction_band_eV": 3.47}]}, "ground_state": {"method": "r²SCAN", "program": "our DFT code", "energy_above_hull_meV_per_atom": 17, "magnetic_order": "none"}, "notes_on_the_results": {"notes": ["Charges from +2 to −2 were calculated, in a supercell of 120 atoms whose images lie 12.4 Å apart. There, at one mean-value k-point, away from Γ, VASP relaxed 17 defect structures with PBEsol, and then, with r²SCAN, the best at each charge that the defect held. A relaxation stops, often at its first step in the second functional, once it is predicted to gain under 4 meV more in the first or 8 meV in the second, and that gain is counted. One that runs out of steps may have up to 50 meV left. The size correction (after Kumagai and Oba) uses a static permittivity of 5.9 to 10.5 by axis. Of two sites it is on the one that is lowest at a charge of 0, by 0.01 eV in PBEsol. Its other charges were started only there, and on another site its levels may differ.", "VASP then ran HSE06 on three of the defect's structures and on the perfect cell, with the atoms held. Those are the states that were stable in r²SCAN or might become so, with any other spin that lay lowest in PBEsol but that neither of the two could hold, and the hybrid hasn't tested any other charge. The valence-band top is the perfect cell's highest level, moved by r²SCAN's step from its k-point to the true top, and the gap of 4.2 eV is HSE06's by our DFT code.", "As the Fermi level rises through the gap, the defect's charge goes from +2 to 0. (+2/0) lies 0.75 eV above the valence-band top and 3.47 eV below the conduction-band bottom. It takes more than one electron at once (negative U), and there the charge +1 lies 0.13 eV higher. No negative state was found to be stable in the gap.", "Counting from the valence-band top, the study from r²SCAN's energies, in the same gap, has (+2/+1) unsettled at 0.26 eV; (+1/0) at 1.13 eV. That study's energy at a charge of +1 isn't plain r²SCAN's, whose self-interaction tends to spread a carrier. The trapped hole's energy is taken from its orbital, as calculated in the same structure without that carrier.", "At a charge of 0, it has 4 O at 1.70 to 1.98 Å, where Mo had 4 O at 1.67 to 1.98 Å. At a charge of +2, it has 6 O at 1.82 to 1.93 Å, where Mo had 4 O at 1.67 to 1.98 Å, and lies 0.6 Å off the site, and one O atom has moved 0.8 Å off its site, and two O have formed a bond of 1.49 Å.", "At a charge of +1, HSE06 leaves a force of 1.6 eV/Å, net of any in the perfect cell, on an atom of a localised state that misses being stable by 0.13 eV, so that state might gain up to some tenths of an eV by relaxing. With self-interaction taken out, the study in r²SCAN traps a hole 1.13 eV from the valence-band top, at a charge of +1. Methods can differ by half an eV or more on such a carrier, even on one structure.", "In the study in r²SCAN, the last hole at a charge of +2 is bound hardly more deeply, if at all, than one that traps itself in the perfect crystal, which gains 0.82 eV with its self-interaction avoided. So it may belong or pass to the host, and that charge may not be stable. In such a compound of Mo, HSE06's gap may be too wide as well as too narrow, and the levels' depths err with it.", "The remaining notes are on the crystal's structure and ground state.", "The crystal lies 17 meV per atom above another structure of this formula, one built by analogy with a form of W₂P₂O₁₁, in space group Pnma too but with its atoms arranged differently."]}, "run_times": {"this_property": ["Our DFT code, r²SCAN single point (60 atoms, 12 k-points): 30 s on 4 vCPUs (AMD EPYC).", "Our DFT code, HSE06 single point with band energies (60 atoms, 12 k-points, bands at 2 k-points): 5.6 min on 32 vCPUs (AMD EPYC).", "Our DFT code, r²SCAN single point with band energies (60 atoms, 45 k-points, bands at 4 k-points): 19 s on 16 vCPUs (AMD EPYC).", "Our DFT code, r²SCAN DFPT Γ-point phonons, permittivity and Born charges with their ground state (60 atoms, 12 k-points, further k-points of its own for the field's response): 3.7 min on 16 vCPUs (AMD EPYC).", "pydefect, finite-size charge corrections, 24 runs: 2 to 7 s each on 4 vCPUs (AMD EPYC), summing to 76 s.", "Its runs, timed or not, include those on the perfect crystal, and the semilocal search for the defect's structures."]}}